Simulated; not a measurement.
{"formula": "Sr2ZnFeO6", "space_group": "Fm-3m", "property": "Bader charges", "method": {"name": "r²SCAN+U (U = 2.5 eV on Fe), with Bader's analysis of the density", "program": "our DFT code", "known_error": "In our tests on over 100 crystals, our DFT code's and VASP's mean charges of an element differed by 0.01 e in the median, and by about 0.3 e at most, in perchlorates, where our DFT code's match a calculation with all the electrons."}, "notes": ["A Bader charge is not an oxidation state: in a salt it's usually smaller, and in an alloy it also counts how the atoms share the space.", "Our own script averages the atoms' charges, and gives any maximum of the density on a bond between two like atoms of a non-metal or metalloid to those atoms.", "Electrons between the atoms, as in an electride, count as an atom's unless the density has a maximum there.", "The remaining notes are on the crystal's structure and ground state.", "r²SCAN+U can choose the wrong magnetic order, or give one to a crystal that really has none."], "caution": "The crystal's structure or ground state is in some doubt; see the notes after the results.", "structure": {"cell": {"a": 7.744}, "sites": [["Sr", "8c", 0.25, 0.25, 0.25], ["Zn", "4a", 0, 0, 0], ["Fe", "4b", 0.5, 0.5, 0.5], ["O", "24e", 0.2609, 0, 0]], "relaxed_in": "r²SCAN+U (U = 2.5 eV on Fe)", "starting_structure": "a calculated one from the Open Quantum Materials Database"}, "values": {"mean_charges_e": {"Sr": 1.64, "Zn": 1.46, "Fe": 1.99, "O": -1.12}, "mean_basin_volumes_Å3": {"Sr": 15.3, "Zn": 7.7, "Fe": 6.1, "O": 11.9}}, "ground_state": {"method": "r²SCAN+U", "program": "our DFT code", "energy_above_hull_meV_per_atom": 79, "magnetic_order": "ferromagnetic"}, "notes_on_the_results": {"notes": ["The remaining notes are on the crystal's structure and ground state.", "The Fe ions lie on a symmetry axis and, by a rough count from the net moment, may have their d level partly filled. Uniform strains that split it led to no clearly lower state, but no run started from a Jahn–Teller distortion that alternates from ion to ion. So r²SCAN+U could have missed a gap that needs such a distortion, or an order of the orbitals or charges.", "The crystal comes out as a metal with its U, which suits insulators: a U favours moments, and an order of charges or orbitals that would open a gap can be missed."]}, "run_times": {"this_property": ["Our DFT code, r²SCAN+U single point with Bader charges (10 atoms, 1,024 k-points, spin-polarised): 31 s on 4 vCPUs (AMD EPYC)."]}}